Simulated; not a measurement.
{"formula": "Ba", "space_group": "Im-3m", "property": "the elastic constants, and the bulk, shear and Young's moduli, in a hybrid", "method": {"name": "small strains in a hybrid, starting from the crystal as relaxed in PBE0", "program": "dft", "run_in": "PBE0", "as_run": ["The DFT code strained the relaxed crystal in PBE0. Its stresses are corrected for a coarse k-mesh by runs of r²SCAN. r²SCAN has next to no gap there, so that correction is rough. With unscreened exchange a metal's shear constants may be further off."], "in_general": "The crystal is strained slightly along each independent direction, in the hybrid that relaxed it and its own magnetic order. Each cell's atoms are relaxed on a coarse k-mesh, and r²SCAN's change of stress on a fine one corrects for that, except in a magnetic or correlated insulator, or where a strain nearly closes r²SCAN's gap. The moduli are Hill's means at 0 K. The DFT code relaxes the crystal and each strained cell's atoms, and gives the stresses. Our own scripts combine them and fit the constants."}, "caution": "Some of these results are doubtful; see the notes after them.", "values": {"bulk_modulus_in_GPa": 9, "shear_modulus_in_GPa": 5, "Young's_modulus_in_GPa": 13}, "structure": {"cell": {"a": 5.121}, "sites": [["Ba", "2a", 0, 0, 0]], "relaxed_in": "PBE0", "starting_structure": "a measured one from the Crystallography Open Database"}, "notes_on_the_results": {"notes": ["The DFT code strained the relaxed crystal in PBE0. Its stresses are corrected for a coarse k-mesh by runs of r²SCAN. r²SCAN has next to no gap there, so that correction is rough. With unscreened exchange a metal's shear constants may be further off.", "Elastic constants in GPa (atoms relaxed under strains of about 2%): C₁₁ = 11.0, C₁₂ = 7.7, C₄₄ = 10.5.", "A polycrystal, by Hill's mean: bulk modulus 8.8 GPa, shear modulus 5.1 GPa, Young's modulus 12.9 GPa, Poisson's ratio 0.26. The crystal is so anisotropic that the mean is only a rough guide, since Reuss's and Voigt's bounds put the shear modulus between 3.3 and 7.0 GPa.", "With 1,000 k-points on the coarse mesh in place of 729, the bulk and shear moduli are 8.4 and 5.5 GPa, and single strains' stiffnesses move by up to 46%.", "Held at the hybrid's lattice and not its own, and with its atoms relaxed, r²SCAN gives a bulk modulus of 7.8 GPa and a shear modulus of 5.6 GPa."], "on_the_method": {"caveats": ["With 1,000 k-points on the coarse mesh in place of 729, the bulk and shear moduli are 8.4 and 5.5 GPa, and single strains' stiffnesses move by up to 46%."]}}, "run_times": {"this_calculation": ["r²SCAN relaxation in a fixed cell for the elastic constants (1 atom, 19×19×19 k-mesh, 1 step): 4 s on 4 vCPUs (AMD EPYC).", "r²SCAN relaxation in a fixed cell for the elastic constants, 2 runs (1 atom, 19×19×19 k-mesh, 1 step): 6 s each on 16 vCPUs.", "PBE0 relaxation in a fixed cell for the elastic constants, 2 runs (1 atom, 9×9×9 k-mesh, 1 step): 22 to 26 s each on 16 vCPUs (AMD EPYC).", "r²SCAN single point for the elastic constants, 6 runs (1 atom): from 2 s (9×9×9 k-mesh) to 16 s (19×19×19 k-mesh) on 4 vCPUs, summing to 40 s.", "PBE0 single point for the elastic constants, 2 runs (1 atom, 10×10×10 k-mesh): 33 to 42 s each on 16 vCPUs (AMD EPYC).", "Together these used 39 vCPU-minutes."]}}